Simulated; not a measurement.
{"film": "amorphous InGaZnO₄", "defect": "an oxygen vacancy", "method": "Plane-wave PAW DFT in VASP 6.6.1, with the potentials In_d, Ga_d_GW, Zn, O and H, at 450 eV, in a periodic amorphous cell of about 72 metal atoms, made self-consistent at the one k-point (¼, ¼, ¼). Each run begins with a rough one in PBEsol, which in a charged cell gives a BRMIX warning, as it starts from neutral atoms. Every run is a single point at a structure that r²SCAN relaxed in our DFT code, in a cell that a learned potential had quenched. A defect's structure is a minimum from a search about one site. It needn't be the lowest there, nor its charge the stable one. The cell has one defect for about 100 O, and a uniform background cancels any charge. Its O are matched to the perfect film's by the least movement, which also names any vacant site, and a distance from the defect is from the nearest of that site and its H. r²SCAN and LAK are meta-GGAs, and HSE06 is a screened hybrid. A shift is a core electron's binding energy, as XPS sees it, less its element's mean in the perfect cell. An initial-state shift has no hole, and is that of the depth of r²SCAN's 1s level, for the metals too. A shift with the hole comes from the cost in total energy of taking an electron from one atom's O 1s, In 3d, Ga 2p or Zn 2p shell and out of the cell, while the valence electrons relax, without spin, and the atoms and the other core electrons are held. That cost less the 1s level's depth is set against its mean over eight O, or two atoms of that metal, drawn at random from the perfect cell, and the difference is added to the initial-state shift. A defect's cell is aligned with the perfect one on the levels of the half of the atoms that lie furthest from the defect. The atoms described are any hydroxyl's O, the nearest metal to any H on metal and, where electrons are trapped, the nearby metal or pair of metals whose spheres gain most s electrons in r²SCAN. Beside an H, those must also match the metals that hold the electrons in our DFT code. If that leaves no O or no metal, the most changed one is added, which is that within 4 Å whose 1s level the defect moves most, up or down. In, Ga and Zn count as bonded to O within 2.65, 2.35 and 2.5 Å, and to H within 2.45, 2.2 and 2.25, and H to O within 1.3.", "film's_making": "The film is modelled by 8 cubic, periodic and stoichiometric cells of 168 atoms, with no surface and no hydrogen of their own. A learned potential cooled each from a melt, at 10 K/ps from 1,900 to 700 K, at no pressure. r²SCAN relaxed the cells to zero pressure, though a cube keeps a shear stress of about 1 GPa, and aged them: it put a vacancy (neutral, and +2) or a proton at each O, or a hydride beside each metal atom, relaxed, undid that and relaxed again, and kept any form that was over 0.04 eV lower with no O–O or metal–metal bond. A wider search can still find lower ones. A sputtered or ALD film isn't made so, and its structure may differ.", "known_errors": "An initial-state shift can have the wrong sign beside a defect: in our first 450 or so defects, r²SCAN's hole added 0.4 to 1.0 eV at a hydroxyl, and took 0.3 to 1.0 eV from a metal with trapped electrons, 0.2 ± 0.1 from a hydride's metal and 0.1 ± 0.2 from an O beside a vacancy. Beside a charged defect that was alone, with no free carriers, the shifts would be roughly 0.2 eV higher for each positive charge and lower for each negative one, which can be 100% of them, and that isn't added. The few drawn atoms leave the zero of the shifts with a hole unsure by about 0.04 eV, or 8% of a shift of 0.5 eV. In five defects' cells, a cutoff of 600 eV or four k-points moved r²SCAN's shifts by at most 0.01 eV, or 2% of their mean size. Between gases, such shifts were within about 5% of those of PySCF with all electrons, though each metal had only two or three gases. No larger cell was tried, and no second code has repeated a film.", "lab_check": "Against hydroxyls' measured O 1s shifts in eight crystalline hydroxides and oxyhydroxides, r²SCAN's were 14% (0.16 eV) off on average, mostly too small, which passes our bar of 25%. LAK's and HSE06's were 12% off. In amorphous InGaZnO₄, ZnGa₂O₄ and ZnAl₂O₄, seven separations of O 1s from a metal's line, less the same in that metal's own oxide, were 92% (0.23 eV) off in r²SCAN, which misses that bar, though the sources themselves scatter by 0.1 to 0.3 eV. The shifts of metal–metal bonds in GaSe and InSe had the right sign and were 33% too small, but are too few for a test. No shift at a vacancy or a hydride was checked.", "series": "XPS shifts: oxygen vacancies in amorphous InGaZnO₄", "cell": {"name": "cell 4, site 122, from a later search", "atoms_with_no_defect": "In24 Ga24 Zn24 O96", "side_Å": 12.96, "film's_density_g/cm³": 5.84}, "charge": "+2", "metals_about_the_vacant_site_in_the_perfect_film": "In3", "atoms_within_4_Å_of_the_defect_or_described_below,_by_their_numbers_in_this_cell,_xyz_in_Å": "the vacant site: 0.00 0.00 0.00; O 160: 1.02 0.81 -1.17; In 15: -1.04 0.92 -1.61; In 22: 0.70 -1.93 -0.77; In 19: 0.61 -0.16 2.33; O 93: 1.24 -1.78 1.21; O 141: -0.79 -1.22 -2.12; O 159: -1.43 0.10 2.27; O 120: -1.76 2.18 -0.04; O 144: 1.82 1.44 1.78; Ga 29: -1.90 1.85 1.76; In 3: 2.36 2.31 -0.21; Ga 40: 2.37 0.17 -2.46; O 150: 2.30 -1.61 -2.05; O 95: -2.96 -1.93 0.23; O 82: -3.05 0.38 -1.93; Zn 62: -2.90 -1.67 -1.72; O 107: 0.85 3.76 0.30; Zn 59: -0.85 3.82 -0.51", "atoms": [{"line": "O 1s of atom 93", "is": "the most changed O within 4 Å", "neighbours_(and_how_many_O_each_metal_has)": "In at 2.06 Å (4 O), In at 2.07 Å (4 O), In at 2.17 Å (6 O)", "from_the_defect_Å": 2.48, "in_the_perfect_film": "In at 2.05 Å (5 O), In at 2.10 Å (5 O), In at 2.15 Å (5 O)", "moved_from_there_Å": 0.27, "initial-state_shift_in_r²SCAN_eV": 0.43, "of_which_the_change_from_the_perfect_film_eV": 0.96, "shift_with_the_hole_eV": {"r²SCAN": 0.22, "LAK": 0.24, "HSE06": 0.26}}, {"line": "In 3d of atom 22", "is": "the most changed metal within 4 Å", "neighbours": "O at 2.05, 2.06, 2.07 and 2.13 Å; nearest metal Ga at 3.17 Å", "from_the_defect_Å": 2.19, "in_the_perfect_film": "O at 2.07, 2.07, 2.11, 2.15 and 2.22 Å; nearest metal In at 3.20 Å", "moved_from_there_Å": 0.15, "initial-state_shift_in_r²SCAN_eV": 0.69, "of_which_the_change_from_the_perfect_film_eV": 0.89, "shift_with_the_hole_eV": {"r²SCAN": 0.65, "LAK": 0.67, "HSE06": 0.72}}], "other_atoms_within_4_Å": {"columns": "the atom (and its neighbours), its distance from the defect in Å, its initial-state shift in r²SCAN, and the change in that from the perfect film, in eV", "rows": ["O 160 (In2Ga, was In3Ga) 1.75 0.20 0.13", "In 15 (5 O, was 6 O) 2.13 0.37 0.50", "In 19 (4 O, was 5 O) 2.41 0.53 0.76", "O 141 (In2GaZn) 2.57 1.02 0.90", "O 159 (InGaZn) 2.69 0.53 0.67", "O 120 (InGaZn, was In2GaZn) 2.81 0.59 0.22", "O 144 (In2GaZn) 2.93 0.21 0.20", "Ga 29 (4 O) 3.18 0.06 0.18", "In 3 (6 O) 3.31 0.22 -0.01", "Ga 40 (5 O) 3.42 0.15 0.13", "O 150 (In2Ga) 3.47 0.18 0.19", "O 95 (Ga2Zn) 3.54 0.48 0.20", "O 82 (In2Zn2) 3.64 -0.01 0.43", "Zn 62 (4 O) 3.77 0.19 0.36", "O 107 (InZn3) 3.87 0.45 0.12", "Zn 59 (3 O) 3.94 0.91 0.11"]}, "initial-state_shifts_in_r²SCAN_of_the_cell's_95_O": {"mean_change_from_the_perfect_film_of_the_10_within_4_Å_eV": 0.4, "greatest_eV": {"here": 1.14, "at_the_same_sites_in_the_perfect_film": 1.13}, "number_over_+0.8_eV": {"here": 4, "at_the_same_sites_in_the_perfect_film": 1}}, "rough_addition_to_the_shifts_beside_the_defect_if_it_were_alone,_with_no_background_or_free_carriers,_as_a_point_charge_in_the_film's_calculated_static_permittivity_eV": 0.39, "mean_seconds_for_one_hole_on_16_vCPUs,_with_the_last_two_starting_from_r²SCAN's_orbitals": {"the start in PBEsol": 286, "r²SCAN": 438, "LAK": 458, "HSE06": 2576}, "run_times": ["r²SCAN ground state, with core levels and field gradients, in VASP, 2 runs (167 to 168 atoms): 881 to 1,881 s each on 16 vCPUs (AMD EPYC, Intel Xeon).", "single points with a core hole in r²SCAN, then LAK, then HSE06, in VASP, 2 runs (167 atoms): 3,652 to 3,865 s each on 16 vCPUs (AMD EPYC, Intel Xeon).", "LAK ground state, with core levels and field gradients, in VASP (167 atoms): 994 s on 16 vCPUs (AMD EPYC).", "HSE06 ground state, with core levels and field gradients, in VASP (167 atoms): 4,197 s on 16 vCPUs (AMD EPYC)."]}